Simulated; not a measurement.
{"formula": "Ca2Mg2Bi3", "space_group": "C2/m", "property": "effective masses", "method": {"name": "r²SCAN+rVV10 without spin–orbit coupling or phonons, as the bare bands' conductivity masses, averaged over each edge's carriers at 300 K", "program": "The DFT code and BoltzTraP2 26.3.1", "known_error": "In our tests on two lead chalcogenides, of whose gaps spin–orbit coupling takes much, masses without it were about four times the measured ones or more."}, "notes": ["A carrier's mass is the harmonic mean over directions.", "The distance to the next band is the least at one k-point, among the states within 0.1 eV of the edge.", "Coordinates of k are in the reciprocal axes of the conventional cell.", "The remaining notes are on the crystal's structure and ground state.", "The ground state's two gaps alone don't show whether spin–orbit coupling has inverted the bands.", "Without spin–orbit coupling, the gap in r²SCAN+rVV10 of a compound of Pb, Bi or Po can be far wider than the real one, as it is in PbTe and Bi₂Te₃.", "With spin–orbit coupling a gap in r²SCAN+rVV10 is usually too narrow, unless the bands are inverted, so it needn't be nearer the real one than the gap without."], "caution": "Some of these results are doubtful; see the notes after them.", "structure": {"cell": {"a": 16.977, "b": 4.728, "c": 12.895, "beta": 125.4}, "sites": [["Ca", "4i", 0.1077, 0, 0.4586], ["Ca", "4i", 0.2351, 0, 0.828], ["Mg", "4i", 0.0829, 0, 0.1588], ["Mg", "4i", 0.4508, 0, 0.1824], ["Bi", "4i", 0.132, 0, 0.9779], ["Bi", "4i", 0.3408, 0, 0.6773], ["Bi", "4i", 0.4033, 0, 0.3702]], "relaxed_in": "r²SCAN+rVV10", "starting_structure": "a calculated one from the Alexandria database"}, "values": {"electron_mass_mₑ": 0.22, "electron_masses_by_direction_mₑ": {"at 9° from [101]": 0.14, "along b": 0.23, "at 10° from [10−1]": 0.45}, "electron_density_of_states_mass_mₑ": 0.33, "effective_density_of_conduction_states_at_300_K_per_cm3": 4.9e+18, "conduction_bottom_at": "near k = (0.25, 0, 0.14)", "distance_to_the_next_conduction_band_eV": 0.66, "hole_mass_mₑ": 0.34, "hole_masses_by_direction_mₑ": {"along b": 0.14, "at 5° from c": 0.75, "at 5° from the normal to the bc plane": 2.1}, "hole_density_of_states_mass_mₑ": 0.88, "effective_density_of_valence_states_at_300_K_per_cm3": 2.1e+19, "valence_top_at": "near k = (0.76, 0, −0.01)", "distance_to_the_next_valence_band_eV": 0.03}, "ground_state": {"method": "r²SCAN+rVV10", "program": "dft", "energy_above_hull_meV_per_atom": 25, "magnetic_order": "none"}, "notes_on_the_results": {"notes": ["Spin–orbit coupling, which is left out, takes much of HSE06's gap, so the real masses may be far from these, and even several times lighter.", "Spin–orbit coupling may invert these bands, which would make these masses false."]}, "run_times": {"this_property": ["r²SCAN+rVV10 single point with band energies, 7 runs (14 atoms, 81 k-points): from 10 s (bands at 2 k-points) to 35 s (bands at 320 k-points) on 16 vCPUs (AMD EPYC), summing to 2.5 min.", "BoltzTraP2, band interpolation and Boltzmann transport (14 atoms, 4 bands, 768 irreducible k-points): 26 s on 4 vCPUs (AMD EPYC).", "Together these used 43 vCPU-minutes."]}}